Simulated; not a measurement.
{"formula": "U2O(PO4)2", "space_group": "Cmce", "property": "altermagnetism and spin splitting", "method": {"name": "r²SCAN+U (U = 1 eV on uranium)", "program": "dft", "known_error": "Its classing of a given order agreed with a second analysis for all 137 antiferromagnets in our tests, so it is as sure as the calculated order and structure."}, "notes": ["The values leave out spin–orbit coupling.", "The remaining notes are on the crystal's structure and ground state.", "The moments on uranium are the spins alone, without the orbital moment, which opposes the spin and is usually as large or larger. The real moments on uranium, and their order, may be quite different, or they may vanish.", "In our tests on UO₂, CeO₂ and CeF₃, the gap in r²SCAN+U was about 1 to 3 eV too narrow (against the measured gaps in Chen and Kaltsoyannis, J. Phys. Chem. C 126, 11426, 2022; Lukens et al., Chemical Science, 2023; and Itoh et al., Journal of Luminescence, 2009).", "With spin–orbit coupling a gap in r²SCAN+U is usually too narrow, so it needn't be nearer the real one than the gap without.", "r²SCAN+U can choose the wrong magnetic order, or give one to a crystal that really has none."], "structure": {"cell": {"a": 7.117, "b": 9.054, "c": 12.75}, "sites": [["U", "8f", 0, 0.2082, 0.0698], ["P", "8f", 0, 0.1092, 0.3575], ["O", "4a", 0, 0, 0], ["O", "8f", 0, 0.0576, 0.6231], ["O", "8f", 0, 0.1407, 0.2412], ["O", "16g", 0.1689, 0.1827, 0.4147]], "relaxed_in": "r²SCAN+U (U = 1 eV on uranium)", "starting_structure": "a calculated one from the Materials Project"}, "values": {"is_altermagnet": false, "largest_spin_moment_within_a_sphere_μB": 1.6, "best_other_order_less_best_altermagnet_meV_per_magnetic_atom": -5.3}, "ground_state": {"method": "r²SCAN+U", "program": "dft", "energy_above_hull_meV_per_atom": 0, "magnetic_order": "antiferromagnetic"}, "notes_on_the_results": {"notes": ["In the calculated order, spins are opposed in all of the U–U pairs at 4.05 Å and in all at 4.17 Å. The real crystal's pattern can be another.", "It isn't an altermagnet, since an inversion takes one spin's atoms to the other's, which makes the two spins' bands the same at every k-point. Of the orders that were searched, the best altermagnet lies 5.3 meV per U higher. That compares the best order of each sort on the structure and k-points of the search's rougher runs, and so leaves out what each gains by relaxing."]}}